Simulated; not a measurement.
{"formula": "InOAt", "space_group": "Pmmn", "property": "refractive index and optical absorption", "method": {"name": "r²SCAN with spin–orbit coupling, by independent particles, with the shift that would give HSE06's gap without the coupling, and without excitons, local fields or phonons", "program": "dft", "known_error": "In our tests it missed 15 measured gaps of compounds of Tl, Pb or Bi by 0.4 eV on average, mostly too low, and eight refractive indices were 4% too high."}, "notes": ["Each transition is smeared by 0.1 eV, which limits how well an onset is placed.", "The remaining notes are on the crystal's structure and ground state.", "Nearly all the compounds of At from which the hull is built are copies of like elements' compounds, so a missing competing phase is likelier than usual.", "Spin–orbit coupling, left out unless a result names it, is strong in At. In our r²SCAN tests it raised four astatides' formation energies by 0.2 eV per At atom, lowered KAtF₄'s by as much, and narrowed the astatides' gaps by up to 0.9 eV.", "The ground state's two gaps alone don't show whether spin–orbit coupling has inverted the bands.", "The gap of an oxide of Zn, Cd, In or tetravalent Sn in r²SCAN+rVV10 is often half the real one.", "With spin–orbit coupling a gap in r²SCAN+rVV10 is usually too narrow, unless the bands are inverted, so it needn't be nearer the real one than the gap without."], "caution": "Some of these results are doubtful; see the notes after them.", "values": {"refractive_index_at_long_wavelengths": 2.58, "electronic_permittivity": 6.64, "refractive_index_at_589_nm": 2.71, "refractive_index_at_589_nm_by_polarisation": {"along a": 2.97, "along b": 2.19, "along c": 2.9}, "birefringence_at_long_wavelengths": 0.646, "birefringence_at_589_nm": 0.78, "abbe_number": null, "onset_of_direct_absorption_at_1_per_μm_eV": 0.77, "onset_above_band_gap_eV": 0.21, "onset_of_direct_absorption_at_10_per_μm_eV": 2.23, "direct_absorption_at_589_nm_per_μm": 8.0, "efficiency_of_an_ideal_solar_cell_0.5_μm_thick_by_direct_absorption_percent": 14.7}, "structure": {"origin_choice": 2, "cell": {"a": 3.88, "b": 4.052, "c": 9.605}, "sites": [["In", "2a", 0.25, 0.25, 0.1002], ["O", "2b", 0.25, 0.75, 0.0253], ["At", "2b", 0.25, 0.75, 0.6662]], "relaxed_in": "r²SCAN+rVV10", "starting_structure": "a guess, made by putting other elements into another crystal's structure, with its cell estimated from like compounds, by learned potentials and a fit to DFT's volumes"}, "ground_state": {"method": "r²SCAN+rVV10", "program": "dft", "energy_above_hull_meV_per_atom": 62, "magnetic_order": "none"}, "notes_on_the_results": {"notes": ["Every transition is moved up by 0.42 eV, which without the coupling would make the least direct gap 1.35 eV, as in HSE06. The coupling narrows r²SCAN's least direct gap by 0.65 eV, to 0.29 eV, which the shift makes 0.70 eV. It narrows r²SCAN's band gap by 0.44 eV, and the same change turns the 1.00 eV in HSE06 into 0.56 eV.", "Some polarisation reaches 1 per μm at 0.70 eV, and at 1.24 eV all of them do, a spread of 0.54 eV. By axis, it is first reached at 0.70 eV along a, 0.79 eV along b and 1.24 eV along c.", "Up to 8 eV, the mean ε₂, smoothed by 0.1 eV, has peaks of 4.2 at 4.2 eV, 5.0 at 5.9 eV and 6.6 at 7.7 eV.", "Light of 589 nm lies above the direct gap, so the index there is the real part of a complex one, which we haven't tested and which can change fast with the wavelength. The mean index doesn't rise from 656 nm to 486, where it is 2.69 and 2.60, so it has no Abbe number.", "Sunlight (AM1.5G) offers 64.5 mA/cm² above the band gap of 0.56 eV, of which a film 500 nm thick on a mirror, with no reflection at its front, absorbs 55.2 by direct transitions. With only the radiative loss of a perfect absorber with that gap, a film's efficiency would be 14.7%. That is as uncertain as the absorption near the edge.", "Without the coupling, by the same functional and shift, absorption would reach 1 per μm at 1.46 eV, which is 0.46 eV above its band gap of 1.00 eV; the spread between polarisations would be 0.66 eV; at 589 nm the absorption would be 3.5 per μm and the index 2.53; a film's efficiency would be 19.5%.", "Local fields would lower the index and the absorption most for light polarised perpendicular to its layers. In our tests on four layered semiconductors, that index less the one within the layers was 0.2 to 0.6 too high, so a large birefringence may be half the real one, and a small one many times too small or of the wrong sign. The shift exceeds the unshifted direct gap with the coupling, so the strength of the absorption near the edge is uncertain.", "HSE06's own gap with the coupling is 0.41 eV, where this spectrum takes 0.56."]}, "run_times": {"this_property": ["r²SCAN single point, 2 runs (6 atoms): 4 s (60 k-points) and 7 s (252 k-points) on 4 vCPUs (AMD EPYC).", "r²SCAN single point with band energies, 2 runs (6 atoms, 168 k-points): 6 s (bands at 11 k-points) and 14 s (bands at 159 k-points) on 4 vCPUs (AMD EPYC).", "HSE06 single point with band energies (6 atoms, 147 k-points, bands at 7 k-points): 17 s on 16 vCPUs (AMD EPYC).", "r²SCAN+SOC single point with band energies (6 atoms, 100 k-points, with a search for the band edges over many further k-points): 32 s on 16 vCPUs (AMD EPYC).", "r²SCAN+SOC ground state and band symmetries (6 atoms, 192 k-points): 35 s on 16 vCPUs (Intel Xeon).", "r²SCAN+SOC single point with independent-particle optics (6 atoms, 324 k-points, 8,748-point k-mesh for the optics, 58 empty bands): 11 min on 32 vCPUs (AMD EPYC).", "r²SCAN single point with independent-particle optics (6 atoms, 324 k-points, 8,748-point k-mesh for the optics, 29 empty bands): 82 s on 16 vCPUs (AMD EPYC).", "r²SCAN single point with independent-particle optics (6 atoms, 210 k-points, 29 empty bands, k·p interpolation between the k-points): 2.6 min on 4 vCPUs (AMD EPYC).", "Together these used 6.9 vCPU-hours."]}}